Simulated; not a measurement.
{"step": "RhF6* + AlI2* → RhF5* + AlFI2*", "face": "RhAl(110)", "about": "Part of a network of reactions for the thermal atomic layer deposition of RhAl on itself. The slab was cut from the crystal at rev-vdW-DF2's lattice (a = 2.990 Å), and is 6.4 Å thick, with its lowest 50% of atoms held and Al and Rh outermost. In rev-vdW-DF2 it had the lowest surface energy of 8 endings of 5 low-index faces that aren't polar, each in its smallest cell, at chemical potentials midway between those of the film's equilibria with its two neighbouring solids. In rev-vdW-DF2's tests of this slab with Cl, CO and an adatom, a finer k-mesh than the energies' moved an energy of adsorption by up to 0.04 eV (2.3%), a wider cell (where the site was the same) by 0.009 eV (0.5%), and more held layers by 0.06 eV (3.7%), where the percentages are of those energies' mean size.", "method": "Plane-wave PAW DFT in our DFT code. rev-vdW-DF2 made the structures and vibrations, from starts that learned potentials proposed, and r²SCAN+rVV10, optB88-vdW and RPBE are single points on those structures. optB88-vdW is close kin to rev-vdW-DF2, so their agreement shows little, and RPBE has no dispersion, so it binds large fragments too weakly. A star marks what is adsorbed. Each fragment is alone in its cell on a clean face, where a film that grows is crowded and rough. Energies are electronic, with no zero-point energy unless they say so. The slab is Al32Rh32, with its lowest 32 atoms held, in a cell of 1.01 nm² by 22.5 Å, with a dipole correction. Its k-mesh is 2×2 shifted for structures and 3×3 for energies, which are extrapolated from a Gaussian smearing of 0.2 eV. Each energy had a search for lower electronic states. rev-vdW-DF2's also tested for a magnet, and the other methods have spin only where it found one. Reactants and products are each at their lowest found, and apart, from runs that aren't among those timed here. For a metal complex that any cycle doses, a whole silane, H2, O2, O3 and N2O, that is only among the forms in which it lands from the gas.", "search": "The learned potential PET-MAD began 36 scans and 80 guesses with the bonds half made, and refined the lowest.", "known_errors": ["Against 9 binding energies of H, O and small molecules on Ru, Rh and Ir, derived from measurements, the mean absolute error was 0.33 eV (29% of the mean size) in rev-vdW-DF2, 0.49 (43%) in r²SCAN+rVV10, 0.33 (29%) in optB88-vdW and 0.29 (25%) in RPBE. In rev-vdW-DF2, all of them were too strong. RPBE's error is mostly that of NH₃ and two alkanes, which it binds too weakly or not at all. In rev-vdW-DF2, 7 differences between them of over 0.2 eV (0.61 on average) were 25% off, and 100% had the right sign. So rev-vdW-DF2 missed our pass mark (0.2 eV and 25%, with differences under 50% off and 85% right in sign). Trends between faces are barely tested. No measured case had a halogen, a precursor or a large ligand, or was on Mo or a compound.", "In all 26 whole reactions that were checked against tabulated enthalpies (of metal halides, carbonyls and RuO₄), all four methods put the way from the gaseous precursor to the film too far uphill, by a mean 1.6 to 1.9 eV a molecule (47% to 57% of the mean size). Their spread doesn't show this error, and how it's shared among the steps is unknown.", "A random 162 steps were searched again on PET-MAD alone, about three times as hard and from another seed. In rev-vdW-DF2 its top was over 0.1 eV lower (about 14% of a typical barrier) in 24, and that much higher in 11. Only 10 of the lower ones were converged saddles that lead to the products, and those were at most 0.5 eV lower.", "As a test of the program alone, VASP made r²SCAN+rVV10 single points on the same structures for 1099 steps of smaller fragments without spin. Its barriers differed from our DFT code's by a mean 0.004 eV (0.6% of their mean size), and by at most 0.03."], "outcome": "Its barrier is unknown, which doesn't show that the step is slow. The search with the potential found no path from these reactants to these products.", "reaction_energy_eV": {"rev-vdW-DF2": -4.6, "r²SCAN+rVV10": -4.92, "optB88-vdW": -4.61, "RPBE": -4.21, "range": "0.71 eV, 15% of their mean size (0.32 eV without RPBE)", "signs": "agree"}, "notes": ["RhF6* is taken as it lands from the gas, with no full bond from its Rh to the slab. A form with one may be much lower, and may be the one in which it lands on another face."], "doubts": ["Some of these results are doubtful; see the notes after them."], "notes_on_the_results": {"doubts": ["AlI2* has a pose 0.26 eV lower in rev-vdW-DF2 that counts as broken, though its Al–I distance is only 3.53 Å, so its energy depends on where a bond is taken to end.", "AlFI2* is 0.54 eV higher in rev-vdW-DF2 in the lowest pose found with no bond past the usual limit."]}, "run_times": ["a search for a fragment's poses with the learned potential PET-MAD (119 atoms): 1,878 s on 16 vCPUs (Intel Xeon).", "a search for a step's saddles with the learned potential PET-MAD (122 atoms): 3,178 s on 16 vCPUs (Intel Xeon)."]}